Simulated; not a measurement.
{"formula": "CaPtO3", "space_group": "Cmcm", "property": "relaxed structure and ground state", "method": {"name": "vdW-DF3-opt2", "program": "VASP 6.6.1", "in_general": "The crystal is relaxed with density functional theory in VASP, a plane-wave PAW code, using vdW-DF3-opt2, a nonlocal van der Waals functional, with spin. DFT starts from a learned potential's guess (PET-MAD or PET-OMat) where that lies near the starting structure, and from the starting structure too where the guess goes far. A few collinear magnetic orders are tried wherever a moment survives, and the relaxation keeps the starting symmetry unless such an order lowers it. All this is at 0 K, for perfectly ordered crystals, without zero-point energy, spin–orbit coupling or a Hubbard U. VASP gives the energies, forces and stresses, and our own optimiser moves the atoms and the cell, with the stress corrected for the finite cutoff."}, "values": {"volume_Å3_per_atom": 11.45, "density_g_per_cm3": 8.22, "formation_energy_eV_per_atom": -1.805, "band_gap_eV": 1.22, "least_direct_gap_eV": 1.33, "magnetic_order": "none"}, "structure": {"cell": {"a": 3.156, "b": 9.853, "c": 7.362}, "sites": [["Ca", "4c", 0, 0.2493, 0.25], ["Pt", "4a", 0, 0, 0], ["O", "4c", 0, 0.9154, 0.25], ["O", "8f", 0, 0.3707, 0.5469]], "relaxed_in": "vdW-DF3-opt2", "starting_structure": "a measured one from the Crystallography Open Database", "before_relaxation": {"space_group": "Cmcm", "cell": {"a": 3.126, "b": 9.92, "c": 7.351}, "sites": [["Ca", "4c", 0, 0.25, 0.25], ["Pt", "4a", 0, 0, 0], ["O", "4c", 0, 0.9253, 0.25], ["O", "8f", 0, 0.377, 0.5451]]}}, "measured": ["Measured at an unlisted temperature: a = 3.126 Å, b = 9.920 Å and c = 7.351 Å (Ohgushi et al., Physics and Chemistry of Minerals, 2008; COD 9010961). That crystal was made under high pressure. The relaxed volume is 0.4% larger. In the measured cell, the relaxed fractional coordinates put every atom within 0.10 Å of its measured place."], "notes_on_the_results": {"notes": ["Relaxed CaPtO₃: space group Cmcm, 10 atoms in the primitive cell, 11.45 Å³ per atom, 8.22 g/cm³", "Neighbours: Ca has 8 O (2 at 2.27, 4 at 2.47 and 2 at 2.49 Å) [1 more O at 3.29 Å]. Pt has 6 O (2 at 2.02 and 4 at 2.06 Å) [PtO₆ octahedron, angles 80 to 100°]. O1 has 2 Pt at 2.02 Å (131° apart) and 2 Ca at 2.27 Å. O2 has 2 Pt at 2.06 Å (100° apart) and 3 Ca (2 at 2.47 and 1 at 2.49 Å). The shortest Ca–Pt distance is 3.07 Å, Ca–Ca 3.16 Å and Pt–Pt 3.16 Å.", "Formation energy: −1.805 eV per atom, from fcc Ca (space group Fm-3m), fcc Pt (space group Fm-3m) and O₂ molecules.", "Magnetism: no moments survive from a start with parallel spins.", "Band gap (vdW-DF3-opt2): 1.22 eV, indirect, from a point near k = (0.45, 1, 0) to a point near k = (0.34, 1, 0.31). The least direct gap is 1.33 eV, at a point near k = (0.37, 1, 0). Here k is in the reciprocal axes of the conventional cell."]}, "run_times": {"this_calculation": ["VASP, vdW-DF3-opt2 single point, 2 runs (10 atoms): 56 s (40 k-points, spin-polarised, light settings) and 59 s (160 k-points) on 16 vCPUs.", "The learned potential PET-OMat, finite-difference Hessian to precondition DFT's relaxation (10 atoms): 7 s on 4 vCPUs (Intel Xeon).", "VASP, vdW-DF3-opt2 relaxation (10 atoms, 40 k-points, 3 steps): 73 s on 16 vCPUs (Intel Xeon).", "VASP, vdW-DF3-opt2 single point with band energies (10 atoms, 96 k-points, bands at 132 k-points): 2.2 min on 16 vCPUs (Intel Xeon).", "Together these used 86 vCPU-minutes."]}}